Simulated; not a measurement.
{"formula": "Ca(SCN)2·2H2O", "space_group": "Pnma", "property": "infrared spectrum", "method": {"name": "r²SCAN+rVV10, from the harmonic vibrations at Γ and the Born charges, with the response to a field in r²SCAN", "program": "dft", "known_error": "In our tests of r²SCAN on 200 measured infrared and Raman lines of 41 crystals, half of the frequencies were within 1.6% and nine in ten within 7%, soft ones worst, but no intensity was compared with a measurement."}, "notes": ["By symmetry, the optical modes are 23Ag + 16B1g + 23B2g + 16B3g, seen in Raman spectra alone; 22B1u + 15B2u + 22B3u, seen in infrared spectra alone; and 16Au, seen in neither.", "Only a few kinds of bond are examined in naming a mode's motion, so it may also stretch others.", "The lines are at their harmonic, transverse frequencies. Stability away from Γ wasn't calculated. Intensities are areas, averaged over directions and for a mole of the formula as it's written. A relative one has the largest as 100, and is null where symmetry forbids the line. Brackets give the direction of the field that is absorbed. Only the main shares of the kinetic energy are given.", "Harmonic stretches of bonds to H lie several per cent above the real ones.", "The remaining notes are on the crystal's structure and ground state.", "The gap in r²SCAN+rVV10 is typically 20 to 30% too narrow, by our tests."], "caution": "Some of these results are doubtful; see the notes after them.", "structure": {"cell": {"a": 12.594, "b": 7.725, "c": 7.245}, "sites": [["Ca", "4c", 0.0456, 0.25, 0.0387], ["C", "4c", 0.1135, 0.25, 0.5727], ["C", "4c", 0.3679, 0.25, 0.0826], ["O", "8d", 0.103, 0.5523, 0.0662], ["N", "4c", 0.0644, 0.25, 0.7101], ["N", "4c", 0.4268, 0.25, 0.2074], ["H", "8d", 0.124, 0.5836, 0.1921], ["H", "8d", 0.1664, 0.5793, -0.0069], ["S", "4c", 0.1872, 0.25, 0.3868], ["S", "4c", 0.2823, 0.25, 0.9128]], "relaxed_in": "r²SCAN+rVV10", "starting_structure": "a measured one from the Crystallography Open Database"}, "values": {"infrared_active_lines": 59, "strongest_line_cm-1": 3502, "its_intensity_km_per_mol": 1436, "total_intensity_km_per_mol": 8451, "highest_polar_longitudinal_frequency_cm-1": 3524, "lines": [{"frequency_cm-1": 15, "symmetry": "B1g", "relative_intensity": null, "raman_active": true, "kinetic_energy": "N 59%, C 27%", "motion": "shifts SCN groups"}, {"frequency_cm-1": 26, "symmetry": "Au", "relative_intensity": null, "raman_active": false, "kinetic_energy": "N 55%, C 19%"}, {"frequency_cm-1": 42, "symmetry": "B3g", "relative_intensity": null, "raman_active": true, "kinetic_energy": "N 41%, S 33%, C 24%", "motion": "shifts SCN groups"}, {"frequency_cm-1": 46, "symmetry": "B2g", "relative_intensity": null, "raman_active": true, "kinetic_energy": "S 36%, Ca 24%, N 18%", "motion": "shifts SCN groups"}, {"frequency_cm-1": 47, "symmetry": "Ag", "relative_intensity": null, "raman_active": true, "kinetic_energy": "S 40%, N 25%, C 19%", "motion": "shifts SCN groups"}, {"frequency_cm-1": 64, "symmetry": "Au", "relative_intensity": null, "raman_active": false, "kinetic_energy": "S 86%", "motion": "shifts SCN groups"}, {"frequency_cm-1": 68, "symmetry": "B2u (∥ b)", "relative_intensity": 0, "raman_active": false, "kinetic_energy": "N 56%, S 32%", "motion": "turns SCN groups"}, {"frequency_cm-1": 71, "symmetry": "B1g", "relative_intensity": null, "raman_active": true, "kinetic_energy": "S 82%, N 16%", "motion": "turns SCN groups"}, {"frequency_cm-1": 72, "symmetry": "B3g", "relative_intensity": null, "raman_active": true, "kinetic_energy": "S 57%, N 37%", "motion": "turns SCN groups"}, {"frequency_cm-1": 82, "symmetry": "B3u (∥ a)", "relative_intensity": 0, "raman_active": false, "kinetic_energy": "Ca 33%, S 29%, O 16%"}, {"frequency_cm-1": 82, "symmetry": "B2u (∥ b)", "relative_intensity": 0, "raman_active": false, "kinetic_energy": "N 68%, C 17%", "motion": "turns SCN groups"}, {"frequency_cm-1": 85, "symmetry": "Au", "relative_intensity": null, "raman_active": false, "kinetic_energy": "N 56%, C 22%", "motion": "shifts SCN groups"}, {"frequency_cm-1": 90, "symmetry": "Au", "relative_intensity": null, "raman_active": false, "kinetic_energy": "Ca 37%, N 26%, O 19%"}, {"frequency_cm-1": 91, "symmetry": "B3g", "relative_intensity": null, "raman_active": true, "kinetic_energy": "N 56%, C 26%", "motion": "shifts SCN groups"}, {"frequency_cm-1": 99, "symmetry": "B2u (∥ b)", "relative_intensity": 7, "raman_active": false, "kinetic_energy": "Ca 40%, S 23%, O 17%"}, {"frequency_cm-1": 102, "symmetry": "B1g", "relative_intensity": null, "raman_active": true, "kinetic_energy": "N 64%, C 24%", "motion": "shifts SCN groups"}, {"frequency_cm-1": 104, "symmetry": "Ag", "relative_intensity": null, "raman_active": true, "kinetic_energy": "S 56%, O 20%"}, {"frequency_cm-1": 107, "symmetry": "B1u (∥ c)", "relative_intensity": 0, "raman_active": false, "kinetic_energy": "S 45%, N 26%"}, {"frequency_cm-1": 110, "symmetry": "B2g", "relative_intensity": null, "raman_active": true, "kinetic_energy": "S 46%, Ca 25%, N 16%"}, {"frequency_cm-1": 113, "symmetry": "B2u (∥ b)", "relative_intensity": 0, "raman_active": false, "kinetic_energy": "S 77%"}, {"frequency_cm-1": 114, "symmetry": "B3g", "relative_intensity": null, "raman_active": true, "kinetic_energy": "S 65%, N 16%", "motion": "turns SCN groups"}, {"frequency_cm-1": 115, "symmetry": "Ag", "relative_intensity": null, "raman_active": true, "kinetic_energy": "Ca 28%, S 26%, N 23%", "motion": "shifts SCN groups"}, {"frequency_cm-1": 116, "symmetry": "B1u (∥ c)", "relative_intensity": 0, "raman_active": false, "kinetic_energy": "Ca 33%, N 24%, O 21%"}, {"frequency_cm-1": 122, "symmetry": "B3u (∥ a)", "relative_intensity": 4, "raman_active": false, "kinetic_energy": "N 28%, S 28%, C 17%", "motion": "shifts SCN groups"}, {"frequency_cm-1": 123, "symmetry": "Au", "relative_intensity": null, "raman_active": false, "kinetic_energy": "S 74%, N 15%", "motion": "turns SCN groups"}, {"frequency_cm-1": 123, "symmetry": "B2g", "relative_intensity": null, "raman_active": true, "kinetic_energy": "N 43%, S 28%, C 18%", "motion": "shifts SCN groups"}, {"frequency_cm-1": 124, "symmetry": "B1g", "relative_intensity": null, "raman_active": true, "kinetic_energy": "S 85%"}, {"frequency_cm-1": 126, "symmetry": "B1u (∥ c)", "relative_intensity": 0, "raman_active": false, "kinetic_energy": "S 58%, O 15%", "motion": "shifts SCN groups"}, {"frequency_cm-1": 133, "symmetry": "B3u (∥ a)", "relative_intensity": 1, "raman_active": false, "kinetic_energy": "S 70%", "motion": "shifts SCN groups"}, {"frequency_cm-1": 138, "symmetry": "B1u (∥ c)", "relative_intensity": 1, "raman_active": false, "kinetic_energy": "S 71%", "motion": "shifts SCN groups"}, {"frequency_cm-1": 140, "symmetry": "B2g", "relative_intensity": null, "raman_active": true, "kinetic_energy": "S 69%", "motion": "shifts SCN groups"}, {"frequency_cm-1": 140, "symmetry": "Ag", "relative_intensity": null, "raman_active": true, "kinetic_energy": "Ca 47%, S 33%"}, {"frequency_cm-1": 143, "symmetry": "Ag", "relative_intensity": null, "raman_active": true, "kinetic_energy": "S 54%, N 27%"}, {"frequency_cm-1": 147, "symmetry": "B2g", "relative_intensity": null, "raman_active": true, "kinetic_energy": "S 36%, Ca 34%, O 19%"}, {"frequency_cm-1": 158, "symmetry": "B3u (∥ a)", "relative_intensity": 2, "raman_active": false, "kinetic_energy": "S 51%, Ca 23%, N 20%"}, {"frequency_cm-1": 164, "symmetry": "B1g", "relative_intensity": null, "raman_active": true, "kinetic_energy": "Ca 44%, O 42%"}, {"frequency_cm-1": 165, "symmetry": "B3g", "relative_intensity": null, "raman_active": true, "kinetic_energy": "Ca 47%, O 40%"}, {"frequency_cm-1": 174, "symmetry": "B3u (∥ a)", "relative_intensity": 0, "raman_active": false, "kinetic_energy": "N 35%, S 31%, C 16%", "motion": "shifts SCN groups"}, {"frequency_cm-1": 177, "symmetry": "B1g", "relative_intensity": null, "raman_active": true, "kinetic_energy": "O 80%", "motion": "shifts H₂O groups"}, {"frequency_cm-1": 178, "symmetry": "B2g", "relative_intensity": null, "raman_active": true, "kinetic_energy": "O 47%, S 23%"}, {"frequency_cm-1": 181, "symmetry": "Ag", "relative_intensity": null, "raman_active": true, "kinetic_energy": "N 53%, S 22%", "motion": "turns SCN groups"}, {"frequency_cm-1": 185, "symmetry": "Au", "relative_intensity": null, "raman_active": false, "kinetic_energy": "O 79%, H 17%", "motion": "shifts H₂O groups"}, {"frequency_cm-1": 186, "symmetry": "B3u (∥ a)", "relative_intensity": 2, "raman_active": false, "kinetic_energy": "N 40%, S 23%"}, {"frequency_cm-1": 187, "symmetry": "Ag", "relative_intensity": null, "raman_active": true, "kinetic_energy": "S 32%, N 28%"}, {"frequency_cm-1": 188, "symmetry": "B3g", "relative_intensity": null, "raman_active": true, "kinetic_energy": "O 66%, S 19%", "motion": "shifts H₂O groups"}, {"frequency_cm-1": 192, "symmetry": "B1u (∥ c)", "relative_intensity": 1, "raman_active": false, "kinetic_energy": "N 65%, S 19%", "motion": "turns SCN groups"}, {"frequency_cm-1": 195, "symmetry": "B2g", "relative_intensity": null, "raman_active": true, "kinetic_energy": "N 56%", "motion": "turns SCN groups"}, {"frequency_cm-1": 198, "symmetry": "B2u (∥ b)", "relative_intensity": 0, "raman_active": false, "kinetic_energy": "O 72%", "motion": "shifts H₂O groups"}, {"frequency_cm-1": 202, "symmetry": "B1u (∥ c)", "relative_intensity": 0, "raman_active": false, "kinetic_energy": "O 33%, N 24%, S 19%"}, {"frequency_cm-1": 204, "symmetry": "B2u (∥ b)", "relative_intensity": 0, "raman_active": false, "kinetic_energy": "O 79%", "motion": "shifts H₂O groups"}, {"frequency_cm-1": 211, "symmetry": "Au", "relative_intensity": null, "raman_active": false, "kinetic_energy": "O 77%", "motion": "shifts H₂O groups"}, {"frequency_cm-1": 212, "symmetry": "B3u (∥ a)", "relative_intensity": 0, "raman_active": false, "kinetic_energy": "O 43%, N 25%"}, {"frequency_cm-1": 214, "symmetry": "Ag", "relative_intensity": null, "raman_active": true, "kinetic_energy": "O 43%, N 22%, S 16%"}, {"frequency_cm-1": 219, "symmetry": "B1u (∥ c)", "relative_intensity": 2, "raman_active": false, "kinetic_energy": "O 48%, S 26%"}, {"frequency_cm-1": 222, "symmetry": "B3g", "relative_intensity": null, "raman_active": true, "kinetic_energy": "O 82%", "motion": "shifts H₂O groups"}, {"frequency_cm-1": 225, "symmetry": "B2g", "relative_intensity": null, "raman_active": true, "kinetic_energy": "N 35%, S 27%, O 24%"}, {"frequency_cm-1": 226, "symmetry": "B1g", "relative_intensity": null, "raman_active": true, "kinetic_energy": "O 77%", "motion": "shifts H₂O groups"}, {"frequency_cm-1": 255, "symmetry": "Ag", "relative_intensity": null, "raman_active": true, "kinetic_energy": "O 68%, Ca 19%", "motion": "shifts H₂O groups"}, {"frequency_cm-1": 260, "symmetry": "B2g", "relative_intensity": null, "raman_active": true, "kinetic_energy": "O 58%, Ca 23%", "motion": "shifts H₂O groups"}, {"frequency_cm-1": 261, "symmetry": "B1u (∥ c)", "relative_intensity": 14, "raman_active": false, "kinetic_energy": "Ca 52%, N 17%"}, {"frequency_cm-1": 263, "symmetry": "B3u (∥ a)", "relative_intensity": 4, "raman_active": false, "kinetic_energy": "O 69%, Ca 16%", "motion": "shifts H₂O groups"}, {"frequency_cm-1": 265, "symmetry": "B2g", "relative_intensity": null, "raman_active": true, "kinetic_energy": "Ca 63%, S 17%"}, {"frequency_cm-1": 271, "symmetry": "B3u (∥ a)", "relative_intensity": 1, "raman_active": false, "kinetic_energy": "Ca 52%, S 20%, N 16%"}, {"frequency_cm-1": 272, "symmetry": "Ag", "relative_intensity": null, "raman_active": true, "kinetic_energy": "Ca 56%, S 20%"}, {"frequency_cm-1": 276, "symmetry": "B1u (∥ c)", "relative_intensity": 0, "raman_active": false, "kinetic_energy": "O 57%, Ca 24%", "motion": "shifts H₂O groups"}, {"frequency_cm-1": 282, "symmetry": "Au", "relative_intensity": null, "raman_active": false, "kinetic_energy": "O 59%, Ca 36%", "motion": "shifts H₂O groups"}, {"frequency_cm-1": 282, "symmetry": "B2u (∥ b)", "relative_intensity": 5, "raman_active": false, "kinetic_energy": "O 58%, Ca 36%", "motion": "shifts H₂O groups"}, {"frequency_cm-1": 303, "symmetry": "Ag", "relative_intensity": null, "raman_active": true, "kinetic_energy": "O 84%", "motion": "shifts H₂O groups"}, {"frequency_cm-1": 306, "symmetry": "B3u (∥ a)", "relative_intensity": 2, "raman_active": false, "kinetic_energy": "O 67%, Ca 19%", "motion": "shifts H₂O groups"}, {"frequency_cm-1": 307, "symmetry": "B2g", "relative_intensity": null, "raman_active": true, "kinetic_energy": "O 86%", "motion": "shifts H₂O groups"}, {"frequency_cm-1": 311, "symmetry": "B1u (∥ c)", "relative_intensity": 0, "raman_active": false, "kinetic_energy": "O 55%, Ca 29%", "motion": "shifts H₂O groups"}, {"frequency_cm-1": 317, "symmetry": "B3g", "relative_intensity": null, "raman_active": true, "kinetic_energy": "O 54%, Ca 39%", "motion": "shifts H₂O groups"}, {"frequency_cm-1": 317, "symmetry": "B1g", "relative_intensity": null, "raman_active": true, "kinetic_energy": "O 55%, Ca 38%", "motion": "shifts H₂O groups"}, {"frequency_cm-1": 448, "symmetry": "B1g", "relative_intensity": null, "raman_active": true, "kinetic_energy": "H 63%, C 22%", "motion": "turns H₂O groups"}, {"frequency_cm-1": 457, "symmetry": "B3g", "relative_intensity": null, "raman_active": true, "kinetic_energy": "H 65%, C 19%", "motion": "turns H₂O groups"}, {"frequency_cm-1": 458, "symmetry": "B2g", "relative_intensity": null, "raman_active": true, "kinetic_energy": "H 61%, C 25%", "motion": "turns H₂O groups"}, {"frequency_cm-1": 462, "symmetry": "B2u (∥ b)", "relative_intensity": 0, "raman_active": false, "kinetic_energy": "C 58%, H 20%, N 15%", "motion": "bends SCN groups"}, {"frequency_cm-1": 466, "symmetry": "Au", "relative_intensity": null, "raman_active": false, "kinetic_energy": "C 61%, N 20%", "motion": "bends SCN groups"}, {"frequency_cm-1": 466, "symmetry": "B1g", "relative_intensity": null, "raman_active": true, "kinetic_energy": "C 72%, N 21%", "motion": "bends SCN groups"}, {"frequency_cm-1": 466, "symmetry": "Ag", "relative_intensity": null, "raman_active": true, "kinetic_energy": "C 42%, H 37%", "motion": "bends SCN groups"}, {"frequency_cm-1": 469, "symmetry": "B3g", "relative_intensity": null, "raman_active": true, "kinetic_energy": "C 55%, H 26%", "motion": "bends SCN groups"}, {"frequency_cm-1": 472, "symmetry": "Au", "relative_intensity": null, "raman_active": false, "kinetic_energy": "C 67%, N 23%", "motion": "bends SCN groups"}, {"frequency_cm-1": 472, "symmetry": "B3u (∥ a)", "relative_intensity": 0, "raman_active": false, "kinetic_energy": "C 56%, N 19%, H 17%", "motion": "bends SCN groups"}, {"frequency_cm-1": 473, "symmetry": "B2u (∥ b)", "relative_intensity": 0, "raman_active": false, "kinetic_energy": "C 68%, N 18%", "motion": "bends SCN groups"}, {"frequency_cm-1": 479, "symmetry": "B3g", "relative_intensity": null, "raman_active": true, "kinetic_energy": "C 70%, N 23%", "motion": "bends SCN groups"}, {"frequency_cm-1": 482, "symmetry": "B1u (∥ c)", "relative_intensity": 5, "raman_active": false, "kinetic_energy": "C 65%, N 16%", "motion": "bends SCN groups"}, {"frequency_cm-1": 487, "symmetry": "B2g", "relative_intensity": null, "raman_active": true, "kinetic_energy": "C 73%, N 18%", "motion": "bends SCN groups"}, {"frequency_cm-1": 488, "symmetry": "B1g", "relative_intensity": null, "raman_active": true, "kinetic_energy": "C 51%, H 29%", "motion": "bends SCN groups"}, {"frequency_cm-1": 490, "symmetry": "Au", "relative_intensity": null, "raman_active": false, "kinetic_energy": "H 73%, C 17%", "motion": "turns H₂O groups"}, {"frequency_cm-1": 492, "symmetry": "B2u (∥ b)", "relative_intensity": 0, "raman_active": false, "kinetic_energy": "H 62%, C 20%", "motion": "turns H₂O groups"}, {"frequency_cm-1": 492, "symmetry": "B1u (∥ c)", "relative_intensity": 0, "raman_active": false, "kinetic_energy": "C 71%, N 20%", "motion": "bends SCN groups"}, {"frequency_cm-1": 494, "symmetry": "Ag", "relative_intensity": null, "raman_active": true, "kinetic_energy": "C 64%", "motion": "bends SCN groups"}, {"frequency_cm-1": 496, "symmetry": "B3u (∥ a)", "relative_intensity": 1, "raman_active": false, "kinetic_energy": "C 73%, N 17%", "motion": "bends SCN groups"}, {"frequency_cm-1": 508, "symmetry": "Ag", "relative_intensity": null, "raman_active": true, "kinetic_energy": "H 41%, C 40%", "motion": "bends SCN groups"}, {"frequency_cm-1": 510, "symmetry": "B2g", "relative_intensity": null, "raman_active": true, "kinetic_energy": "C 48%, H 30%, N 16%", "motion": "bends SCN groups"}, {"frequency_cm-1": 527, "symmetry": "B3u (∥ a)", "relative_intensity": 5, "raman_active": false, "kinetic_energy": "H 68%, C 17%", "motion": "turns H₂O groups"}, {"frequency_cm-1": 540, "symmetry": "B1u (∥ c)", "relative_intensity": 11, "raman_active": false, "kinetic_energy": "H 75%", "motion": "turns H₂O groups"}, {"frequency_cm-1": 560, "symmetry": "Au", "relative_intensity": null, "raman_active": false, "kinetic_energy": "H 99%", "motion": "turns H₂O groups"}, {"frequency_cm-1": 565, "symmetry": "B1g", "relative_intensity": null, "raman_active": true, "kinetic_energy": "H 98%", "motion": "turns H₂O groups"}, {"frequency_cm-1": 565, "symmetry": "B2u (∥ b)", "relative_intensity": 0, "raman_active": false, "kinetic_energy": "H 100%", "motion": "turns H₂O groups"}, {"frequency_cm-1": 569, "symmetry": "B3g", "relative_intensity": null, "raman_active": true, "kinetic_energy": "H 99%", "motion": "turns H₂O groups"}, {"frequency_cm-1": 630, "symmetry": "B2u (∥ b)", "relative_intensity": 68, "raman_active": false, "kinetic_energy": "H 90%", "motion": "turns H₂O groups"}, {"frequency_cm-1": 632, "symmetry": "B3g", "relative_intensity": null, "raman_active": true, "kinetic_energy": "H 90%", "motion": "turns H₂O groups"}, {"frequency_cm-1": 633, "symmetry": "Au", "relative_intensity": null, "raman_active": false, "kinetic_energy": "H 90%", "motion": "turns H₂O groups"}, {"frequency_cm-1": 635, "symmetry": "B1g", "relative_intensity": null, "raman_active": true, "kinetic_energy": "H 90%", "motion": "turns H₂O groups"}, {"frequency_cm-1": 643, "symmetry": "Ag", "relative_intensity": null, "raman_active": true, "kinetic_energy": "H 97%", "motion": "turns H₂O groups"}, {"frequency_cm-1": 643, "symmetry": "B3u (∥ a)", "relative_intensity": 0, "raman_active": false, "kinetic_energy": "H 99%", "motion": "turns H₂O groups"}, {"frequency_cm-1": 650, "symmetry": "B2g", "relative_intensity": null, "raman_active": true, "kinetic_energy": "H 98%", "motion": "turns H₂O groups"}, {"frequency_cm-1": 652, "symmetry": "B1u (∥ c)", "relative_intensity": 1, "raman_active": false, "kinetic_energy": "H 97%", "motion": "turns H₂O groups"}, {"frequency_cm-1": 741, "symmetry": "Ag", "relative_intensity": null, "raman_active": true, "kinetic_energy": "H 90%", "motion": "turns H₂O groups"}, {"frequency_cm-1": 742, "symmetry": "B1u (∥ c)", "relative_intensity": 0, "raman_active": false, "kinetic_energy": "H 90%", "motion": "turns H₂O groups"}, {"frequency_cm-1": 763, "symmetry": "B2g", "relative_intensity": null, "raman_active": true, "kinetic_energy": "H 87%", "motion": "turns H₂O groups"}, {"frequency_cm-1": 787, "symmetry": "B3u (∥ a)", "relative_intensity": 2, "raman_active": false, "kinetic_energy": "H 88%", "motion": "turns H₂O groups"}, {"frequency_cm-1": 805, "symmetry": "Ag", "relative_intensity": null, "raman_active": true, "kinetic_energy": "S 39%, N 38%, C 21%", "motion": "stretches C–S"}, {"frequency_cm-1": 806, "symmetry": "B1u (∥ c)", "relative_intensity": 0, "raman_active": false, "kinetic_energy": "S 39%, N 39%, C 21%", "motion": "stretches C–S"}, {"frequency_cm-1": 807, "symmetry": "B3u (∥ a)", "relative_intensity": 0, "raman_active": false, "kinetic_energy": "S 39%, N 38%, C 20%", "motion": "stretches C–S"}, {"frequency_cm-1": 807, "symmetry": "B2g", "relative_intensity": null, "raman_active": true, "kinetic_energy": "S 39%, N 38%, C 20%", "motion": "stretches C–S"}, {"frequency_cm-1": 809, "symmetry": "B2g", "relative_intensity": null, "raman_active": true, "kinetic_energy": "N 39%, S 39%, C 22%", "motion": "stretches C–S"}, {"frequency_cm-1": 810, "symmetry": "B3u (∥ a)", "relative_intensity": 0, "raman_active": false, "kinetic_energy": "N 39%, S 39%, C 22%", "motion": "stretches C–S"}, {"frequency_cm-1": 810, "symmetry": "B1u (∥ c)", "relative_intensity": 0, "raman_active": false, "kinetic_energy": "N 39%, S 39%, C 21%", "motion": "stretches C–S"}, {"frequency_cm-1": 812, "symmetry": "Ag", "relative_intensity": null, "raman_active": true, "kinetic_energy": "N 39%, S 38%, C 21%", "motion": "stretches C–S"}, {"frequency_cm-1": 1617, "symmetry": "Au", "relative_intensity": null, "raman_active": false, "kinetic_energy": "H 93%", "motion": "bends H₂O groups"}, {"frequency_cm-1": 1619, "symmetry": "B2u (∥ b)", "relative_intensity": 8, "raman_active": false, "kinetic_energy": "H 93%", "motion": "bends H₂O groups"}, {"frequency_cm-1": 1620, "symmetry": "B1g", "relative_intensity": null, "raman_active": true, "kinetic_energy": "H 93%", "motion": "bends H₂O groups"}, {"frequency_cm-1": 1622, "symmetry": "B3g", "relative_intensity": null, "raman_active": true, "kinetic_energy": "H 93%", "motion": "bends H₂O groups"}, {"frequency_cm-1": 1630, "symmetry": "Ag", "relative_intensity": null, "raman_active": true, "kinetic_energy": "H 93%", "motion": "bends H₂O groups"}, {"frequency_cm-1": 1631, "symmetry": "B1u (∥ c)", "relative_intensity": 10, "raman_active": false, "kinetic_energy": "H 93%", "motion": "bends H₂O groups"}, {"frequency_cm-1": 1633, "symmetry": "B3u (∥ a)", "relative_intensity": 17, "raman_active": false, "kinetic_energy": "H 93%", "motion": "bends H₂O groups"}, {"frequency_cm-1": 1642, "symmetry": "B2g", "relative_intensity": null, "raman_active": true, "kinetic_energy": "H 93%", "motion": "bends H₂O groups"}, {"frequency_cm-1": 2133, "symmetry": "B3u (∥ a)", "relative_intensity": 2, "raman_active": false, "kinetic_energy": "C 60%, N 40%", "motion": "stretches C–N"}, {"frequency_cm-1": 2134, "symmetry": "B2g", "relative_intensity": null, "raman_active": true, "kinetic_energy": "C 60%, N 40%", "motion": "stretches C–N"}, {"frequency_cm-1": 2136, "symmetry": "Ag", "relative_intensity": null, "raman_active": true, "kinetic_energy": "C 60%, N 40%", "motion": "stretches C–N"}, {"frequency_cm-1": 2138, "symmetry": "B1u (∥ c)", "relative_intensity": 14, "raman_active": false, "kinetic_energy": "C 60%, N 40%", "motion": "stretches C–N"}, {"frequency_cm-1": 2154, "symmetry": "Ag", "relative_intensity": null, "raman_active": true, "kinetic_energy": "C 60%, N 40%", "motion": "stretches C–N"}, {"frequency_cm-1": 2160, "symmetry": "B3u (∥ a)", "relative_intensity": 39, "raman_active": false, "kinetic_energy": "C 60%, N 40%", "motion": "stretches C–N"}, {"frequency_cm-1": 2163, "symmetry": "B1u (∥ c)", "relative_intensity": 68, "raman_active": false, "kinetic_energy": "C 60%, N 40%", "motion": "stretches C–N"}, {"frequency_cm-1": 2165, "symmetry": "B2g", "relative_intensity": null, "raman_active": true, "kinetic_energy": "C 60%, N 40%", "motion": "stretches C–N"}, {"frequency_cm-1": 3461, "symmetry": "B2u (∥ b)", "relative_intensity": 37, "raman_active": false, "kinetic_energy": "H 96%", "motion": "stretches O–H symmetrically"}, {"frequency_cm-1": 3464, "symmetry": "Au", "relative_intensity": null, "raman_active": false, "kinetic_energy": "H 96%", "motion": "stretches O–H symmetrically"}, {"frequency_cm-1": 3465, "symmetry": "B3g", "relative_intensity": null, "raman_active": true, "kinetic_energy": "H 96%", "motion": "stretches O–H symmetrically"}, {"frequency_cm-1": 3467, "symmetry": "B1g", "relative_intensity": null, "raman_active": true, "kinetic_energy": "H 96%", "motion": "stretches O–H symmetrically"}, {"frequency_cm-1": 3479, "symmetry": "B1u (∥ c)", "relative_intensity": 44, "raman_active": false, "kinetic_energy": "H 96%", "motion": "stretches O–H symmetrically"}, {"frequency_cm-1": 3484, "symmetry": "Ag", "relative_intensity": null, "raman_active": true, "kinetic_energy": "H 96%", "motion": "stretches O–H symmetrically"}, {"frequency_cm-1": 3485, "symmetry": "B3u (∥ a)", "relative_intensity": 63, "raman_active": false, "kinetic_energy": "H 96%", "motion": "stretches O–H symmetrically"}, {"frequency_cm-1": 3488, "symmetry": "Au", "relative_intensity": null, "raman_active": false, "kinetic_energy": "H 93%", "motion": "stretches O–H antisymmetrically"}, {"frequency_cm-1": 3489, "symmetry": "B3g", "relative_intensity": null, "raman_active": true, "kinetic_energy": "H 93%", "motion": "stretches O–H antisymmetrically"}, {"frequency_cm-1": 3489, "symmetry": "B2u (∥ b)", "relative_intensity": 0, "raman_active": false, "kinetic_energy": "H 93%", "motion": "stretches O–H antisymmetrically"}, {"frequency_cm-1": 3489, "symmetry": "B1g", "relative_intensity": null, "raman_active": true, "kinetic_energy": "H 93%", "motion": "stretches O–H antisymmetrically"}, {"frequency_cm-1": 3497, "symmetry": "B2g", "relative_intensity": null, "raman_active": true, "kinetic_energy": "H 96%", "motion": "stretches O–H"}, {"frequency_cm-1": 3500, "symmetry": "Ag", "relative_intensity": null, "raman_active": true, "kinetic_energy": "H 93%", "motion": "stretches O–H antisymmetrically"}, {"frequency_cm-1": 3502, "symmetry": "B1u (∥ c)", "relative_intensity": 100, "raman_active": false, "kinetic_energy": "H 93%", "motion": "stretches O–H antisymmetrically"}, {"frequency_cm-1": 3510, "symmetry": "B3u (∥ a)", "relative_intensity": 39, "raman_active": false, "kinetic_energy": "H 93%", "motion": "stretches O–H antisymmetrically"}, {"frequency_cm-1": 3521, "symmetry": "B2g", "relative_intensity": null, "raman_active": true, "kinetic_energy": "H 93%", "motion": "stretches O–H antisymmetrically"}]}, "ground_state": {"method": "r²SCAN+rVV10", "program": "dft", "energy_above_hull_meV_per_atom": 145, "magnetic_order": "none"}, "notes_on_the_results": {"notes": ["The Born charges, as means over directions and each element's atoms, are 2.73 for Ca, 0.77 for C, −1.28 for O, −1.23 for N, 0.60 for H and −0.82 for S. A line's dipole needn't follow from the mean Born charges, since their principal values run from 2.14 to 3.24 for Ca, from −0.04 to 2.34 for C, from −2.49 to −0.41 for N, from 0.33 to 1.05 for H and from −1.21 to −0.48 for S.", "The lowest vibration at Γ, at 15 cm⁻¹, is too near zero to tell whether the crystal would distort."]}, "run_times": {"this_property": ["r²SCAN+rVV10 finite-difference Γ-point phonons with their ground state (52 atoms, 18 k-points): 8.0 min on 16 vCPUs (Intel Xeon).", "r²SCAN DFPT permittivity and Born charges with their ground state (52 atoms, 18 k-points, further k-points of its own for the field's response): 35 s on 16 vCPUs (Intel Xeon).", "Together these used 2.3 vCPU-hours."]}}